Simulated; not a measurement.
{"formula": "Nb2O5", "space_group": "P1", "property": "point defect", "of": {"defect": "interstitial Li"}, "method": {"name": "r²SCAN supercell at one k-point, searched from several starting structures in PBEsol, corrected for its size, and set against HSE06's band edges", "program": "VASP 6.6.1, with our DFT code for the band edges and the permittivity, and pydefect 0.10.1 for the correction"}, "notes": ["Charges from +1 to −1 were calculated, in a supercell of 168 atoms whose images lie 11.4 Å apart. There, at one mean-value k-point, away from Γ, VASP relaxed eight defect structures with PBEsol, and then, with r²SCAN, the best at each charge that the defect held. A relaxation stops, often at its first step in the second functional, once it is predicted to gain under 4 meV more in the first or 8 meV in the second, and that gain is counted. One that runs out of steps may have up to 50 meV left. The size correction (after Kumagai and Oba) uses a static permittivity of 25 to 42 by axis.", "Only its likeliest places were calculated, so a lower one may have been missed. Only the nearest neighbours are listed, so longer bonds may be left out. In such a compound of Nb, HSE06's gap may be too wide as well as too narrow, and the levels' depths err with it. The edges' error also passes into the formation energies of charged states, and of those with a shallow or localised carrier.", "The remaining notes are on the crystal's structure and ground state.", "The gap in r²SCAN is typically 20 to 30% too narrow, by our tests."], "caution": "Some of these results are doubtful; see the notes after them.", "structure": {"cell": {"a": 3.809, "b": 14.487, "c": 15.202, "alpha": 104.89, "beta": 97.24, "gamma": 97.51}, "sites": [["Nb", "1a", 0, 0, 0], ["Nb", "1a", 0.008, 0.8072, 0.262], ["Nb", "1a", 0.0754, 0.6235, 0.5349], ["Nb", "1a", 0.1689, 0.0757, 0.2613], ["Nb", "1a", 0.2097, 0.8895, 0.5351], ["Nb", "1a", 0.3432, 0.1587, 0.5313], ["Nb", "1a", 0.423, 0.1159, 0.7341], ["Nb", "1a", 0.5553, 0.3851, 0.7303], ["Nb", "1a", 0.6019, 0.1988, 0.0042], ["Nb", "1a", 0.688, 0.651, 0.7304], ["Nb", "1a", 0.7101, 0.4674, 0.0036], ["Nb", "1a", 0.768, 0.2745, 0.2655], ["Nb", "1a", 0.8255, 0.9214, 0.733], ["Nb", "1a", 0.8357, 0.7285, -0.0005], ["Nb", "1a", 0.928, 0.5461, 0.266], ["Nb", "1a", 0.9405, 0.3532, 0.5325], ["O", "1a", 0.0117, 0.481, 0.5476], ["O", "1a", 0.0267, 0.3696, 0.6881], ["O", "1a", 0.0755, 0.1592, 0.9925], ["O", "1a", 0.0913, 0.0523, 0.1314], ["O", "1a", 0.1092, 0.9524, 0.2643], ["O", "1a", 0.1387, 0.871, 0.4155], ["O", "1a", 0.1511, 0.7612, 0.5462], ["O", "1a", 0.1703, 0.6519, 0.6942], ["O", "1a", 0.2131, 0.4517, 0.9858], ["O", "1a", 0.2555, 0.2392, 0.2746], ["O", "1a", 0.2619, 0.1178, 0.4089], ["O", "1a", 0.3082, 0.0476, 0.5731], ["O", "1a", 0.3274, 0.9517, 0.7067], ["O", "1a", 0.3563, 0.7397, 0.9881], ["O", "1a", 0.4061, 0.5345, 0.2771], ["O", "1a", 0.4386, 0.3228, 0.5587], ["O", "1a", 0.4579, 0.227, 0.6925], ["O", "1a", 0.5049, 0.1567, 0.8565], ["O", "1a", 0.5127, 0.0353, 0.9908], ["O", "1a", 0.5456, 0.8228, 0.2799], ["O", "1a", 0.5936, 0.6226, 0.571], ["O", "1a", 0.614, 0.5133, 0.7192], ["O", "1a", 0.6228, 0.4037, 0.85], ["O", "1a", 0.6622, 0.3221, 1.0011], ["O", "1a", 0.677, 0.2222, 0.134], ["O", "1a", 0.6936, 0.1153, 0.273], ["O", "1a", 0.7388, 0.905, 0.5773], ["O", "1a", 0.7534, 0.7935, 0.7177], ["O", "1a", 0.7692, 0.695, 0.8523], ["O", "1a", 0.7851, 0.5934, 0.9846], ["O", "1a", 0.8139, 0.5069, 0.1333], ["O", "1a", 0.8325, 0.3995, 0.2702], ["O", "1a", 0.8555, 0.3051, 0.4093], ["O", "1a", 0.869, 0.1975, 0.5442], ["O", "1a", 0.8972, 0.0771, 0.7213], ["O", "1a", 0.9118, 0.9694, 0.8561], ["O", "1a", 0.9329, 0.8749, 0.9952], ["O", "1a", 0.9397, 0.7677, 0.1322], ["O", "1a", 0.9814, 0.6812, 0.2809], ["O", "1a", 0.9927, 0.5796, 0.4129]], "relaxed_in": "r²SCAN", "starting_structure": "a calculated one from the Materials Project"}, "values": {"host_band_gap_eV": 3.05, "stable_charges": [1, 0], "transition_levels": [{"charges": "+1/0", "above_valence_band_eV": 3.04, "below_conduction_band_eV": 0.01, "kind": "shallow donor"}], "formation_energy_with_fermi_level_at_valence_band_top_eV": {"+1": -2.73, "0": 0.31}, "formation_energy_with_fermi_level_in_mid_gap_eV": -1.2, "growth_for_these_energies": {"favours_the_defect": "most", "chemical_potentials_from_elements_at_0_K_eV": {"Li": -2.57}, "in_equilibrium_with": ["solid Nb₁₂O₂₉ from the Materials Project", "solid LiNb₃O₈ from the Materials Project"]}}, "ground_state": {"method": "r²SCAN", "program": "our DFT code", "energy_above_hull_meV_per_atom": 0, "magnetic_order": "none"}, "notes_on_the_results": {"notes": ["Aligned by the mean electrostatic potential, HSE06's valence-band top lies 0.64 eV below r²SCAN's, and its conduction-band bottom 0.26 eV above r²SCAN's, whose gap is 2.15 eV with the supercell's settings. Unless it is said below, a deep level stays put while those edges move, so its depth changes by that edge's shift.", "The level (+1/0) is shallow: no deeper state of its electron was found by a search that began in PBEsol, and a hydrogen-like model with a calculated band mass of 0.69 free-electron masses binds it by roughly 0.01 eV.", "At a charge of +1, it has 4 O at 1.92 to 2.31 Å.", "From its element at 0 K, whatever else that would form, it costs 2.57 eV less.", "O₂ is taken as no richer than at 1000 K and 1 bar, and all else is at 0 K. With the Fermi level less than 2.73 eV above the valence-band top its energy is below zero, so it would form until it had pushed the Fermi level back.", "Another form of this crystal is 4 meV per atom lower, so this one may be unstable to a distortion that this supercell can't hold."], "on_the_method": {"known_error": "This sort of defect wasn't checked systematically, but donors' levels deeper than 0.1 eV were 0.4 eV from measured ones on average, and anion vacancies' 0.6 eV; formation energies were 0.5 eV off for Schottky and Frenkel pairs, nearly all in halides, and a like calculation of neutral oxygen vacancies was 0.8 eV off."}}, "run_times": {"this_property": ["Our DFT code, r²SCAN single point, 2 runs (56 atoms): 33 s (16 k-points) and 87 s (56 k-points) on 16 vCPUs (Intel Xeon).", "Our DFT code, HSE06 single point with band energies (56 atoms, 10 k-points, bands at 3 k-points): 11 min on 32 vCPUs (Intel Xeon).", "Our DFT code, r²SCAN single point with band energies (56 atoms, 24 k-points, bands at 4 k-points): 13 s on 16 vCPUs (AMD EPYC).", "Our DFT code, r²SCAN DFPT Γ-point phonons, permittivity and Born charges with their ground state (56 atoms, 24 k-points, further k-points of its own for the field's response): 20 min on 16 vCPUs (AMD EPYC).", "pydefect, finite-size charge corrections, 9 runs: 2 to 5 s each on 4 vCPUs, summing to 29 s.", "Its runs, timed or not, include those on the perfect crystal, and any on an element, but not those behind its hull of competing phases."]}}